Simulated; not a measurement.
{"series": "Sc in conducting carbides, on a metal's site", "what_changes": "the host", "about": "These values are gathered from the members' own records, and the series may have further members that aren't given here. A pair of members is compared in the methods that have both. The methods disagree on it if two put it in opposite orders, each by more than any stated margin, and it's otherwise too close to tell if one is within that margin. Signs are counted likewise. A percentage is null where the mean size is within the margin. Agreement between methods doesn't show that they're right.", "quantities": [{"quantity": "the solution energy from the guest's element, with the replaced atom going to its own pure element, in eV", "methods_and_checks": [{"for": ["TiC (Ti site)", "Ti₂AlC (Al site)", "Ti₂AlC (Ti site)", "Ti₃SiC₂ (Ti site)", "V₂AlC (Al site)", "V₂AlC (V site)", "ZrC (Zr site)", "NbC (Nb site)", "Mo₂C (Mo site)", "HfC (Hf site)", "TaC (Ta site)", "Ta₂AlC (Al site)", "Ta₂AlC (Ta site)", "Ta₂C (Ta site)", "WC (W site)", "W₂C (W site)"], "about": "Calculated in the DFT code at 0 K, at r²SCAN's structures, which began from a learned potential's search. The other methods are single points. These solution energies haven't been checked against measurements."}, {"for": ["VC (V site)"], "about": "The other methods are single points. These solution energies haven't been checked against measurements."}], "members": [{"member": "TiC (Ti site)", "r²SCAN": 1.31, "PBEsol": 1.36, "RPBE": 1.28, "optB86b-vdW": 1.24}, {"member": "Ti₂AlC (Al site)", "r²SCAN": 1.14, "PBEsol": 1.11, "RPBE": 1.14, "optB86b-vdW": 1.12}, {"member": "Ti₂AlC (Ti site)", "r²SCAN": 0.74, "PBEsol": 0.8, "RPBE": 0.74, "optB86b-vdW": 0.7}, {"member": "Ti₃SiC₂ (Ti site)", "r²SCAN": 0.55, "PBEsol": 0.67, "RPBE": 0.59, "optB86b-vdW": 0.56}, {"member": "VC (V site)"}, {"member": "V₂AlC (Al site)", "r²SCAN": 0.96, "PBEsol": 0.95, "RPBE": 0.94, "optB86b-vdW": 0.9}, {"member": "V₂AlC (V site)", "r²SCAN": 0.49, "RPBE": 0.52, "optB86b-vdW": 0.41}, {"member": "ZrC (Zr site)", "r²SCAN": 0.97, "PBEsol": 1.01, "RPBE": 0.99, "optB86b-vdW": 0.93}, {"member": "NbC (Nb site)", "note": "Its own record lists a doubt.", "r²SCAN": -0.93, "PBEsol": -0.69, "RPBE": -0.66, "optB86b-vdW": -0.83}, {"member": "Mo₂C (Mo site)", "r²SCAN": -1.08, "PBEsol": -0.85, "RPBE": -0.8, "optB86b-vdW": -0.95}, {"member": "HfC (Hf site)", "r²SCAN": 1.04, "PBEsol": 1.08, "RPBE": 1.03, "optB86b-vdW": 0.98}, {"member": "TaC (Ta site)", "r²SCAN": -1.26, "PBEsol": -0.97, "RPBE": -0.98, "optB86b-vdW": -1.13}, {"member": "Ta₂AlC (Al site)", "r²SCAN": 0.68, "PBEsol": 0.71, "RPBE": 0.71, "optB86b-vdW": 0.68}, {"member": "Ta₂AlC (Ta site)", "r²SCAN": -0.52, "PBEsol": -0.41, "RPBE": -0.4}, {"member": "Ta₂C (Ta site)", "r²SCAN": 0.37, "PBEsol": 0.6, "RPBE": 0.55, "optB86b-vdW": 0.46}, {"member": "WC (W site)", "note": "Its own record lists a doubt.", "r²SCAN": 1.74, "PBEsol": 1.78, "RPBE": 1.76, "optB86b-vdW": 1.58}, {"member": "W₂C (W site)", "r²SCAN": -1.69, "PBEsol": -1.46, "RPBE": -1.4, "optB86b-vdW": -1.56}]}, {"quantity": "the migration barrier of the guest and a vacancy as a pair, along the easiest direction, in eV", "methods_and_checks": [{"for": ["TiC (Ti site)", "Ti₂AlC (Al site)", "V₂AlC (Al site)", "ZrC (Zr site)", "NbC (Nb site)", "Mo₂C (Mo site)", "HfC (Hf site)", "TaC (Ta site)", "Ta₂AlC (Al site)", "Ta₂C (Ta site)", "WC (W site)", "W₂C (W site)"], "about": "Calculated in the DFT code at 0 K, at r²SCAN's structures, which began from a learned potential's search. The other methods are single points. In compounds, activation energies were on average 51% off the measured ones, and 9 of 10 were too high. That misses our mark for the values."}, {"for": ["VC (V site)"], "about": "The other methods are single points. In compounds, activation energies were on average 51% off the measured ones, and 9 of 10 were too high. That misses our mark for the values."}], "members": [{"member": "TiC (Ti site)", "note": "A host atom's hop limits the path, and atoms can take wrong sites well under its top. Cycles with two host atoms on wrong sites weren't tried, so the barrier is an upper bound. Its own record lists a doubt.", "r²SCAN": 6.13, "PBEsol": 6.55, "RPBE": 6.0, "optB86b-vdW": 6.01}, {"member": "Ti₂AlC (Al site)", "note": "Its own record lists a doubt.", "r²SCAN": 1.0, "PBEsol": 0.99, "RPBE": 0.96, "optB86b-vdW": 0.96}, {"member": "VC (V site)"}, {"member": "V₂AlC (Al site)", "note": "A host atom's hop limits the path, and atoms can take wrong sites well under its top. Cycles with two host atoms on wrong sites weren't tried, so the barrier is an upper bound. Its own record lists a doubt.", "r²SCAN": 0.91, "PBEsol": 0.88, "RPBE": 0.83, "optB86b-vdW": 0.85}, {"member": "ZrC (Zr site)", "note": "Its own record lists a doubt.", "r²SCAN": 5.06, "PBEsol": 5.3, "RPBE": 4.99, "optB86b-vdW": 4.91}, {"member": "NbC (Nb site)", "note": "Its own record lists a doubt.", "r²SCAN": 5.05, "PBEsol": 5.41, "RPBE": 4.92, "optB86b-vdW": 5.24}, {"member": "Mo₂C (Mo site)", "r²SCAN": 2.7, "PBEsol": 2.88, "RPBE": 2.69, "optB86b-vdW": 2.73}, {"member": "HfC (Hf site)", "note": "Its own record lists a doubt.", "r²SCAN": 5.59, "PBEsol": 5.61, "RPBE": 5.31, "optB86b-vdW": 5.53}, {"member": "TaC (Ta site)", "note": "Its own record lists a doubt.", "r²SCAN": 5.58, "PBEsol": 5.88, "RPBE": 5.42, "optB86b-vdW": 5.69}, {"member": "Ta₂AlC (Al site)", "note": "Its own record lists a doubt.", "r²SCAN": 1.25, "PBEsol": 0.98, "RPBE": 1.05, "optB86b-vdW": 1.08}, {"member": "Ta₂C (Ta site)", "r²SCAN": 3.64, "PBEsol": 3.65, "RPBE": 3.53, "optB86b-vdW": 3.47}, {"member": "WC (W site)", "note": "Its own record lists a doubt.", "r²SCAN": 3.86, "PBEsol": 3.96, "RPBE": 3.74, "optB86b-vdW": 3.86}, {"member": "W₂C (W site)", "r²SCAN": 3.2, "PBEsol": 3.27, "RPBE": 3.14, "optB86b-vdW": 3.1}]}, {"quantity": "the activation energy at a fixed concentration of vacancies, in eV", "methods_and_checks": [{"for": ["TiC (Ti site)", "Ti₂AlC (Al site)", "V₂AlC (Al site)", "ZrC (Zr site)", "NbC (Nb site)", "Mo₂C (Mo site)", "HfC (Hf site)", "TaC (Ta site)", "Ta₂AlC (Al site)", "Ta₂C (Ta site)", "WC (W site)", "W₂C (W site)"], "about": "Calculated in the DFT code at 0 K, at r²SCAN's structures, which began from a learned potential's search. The other methods are single points. In compounds, activation energies were on average 51% off the measured ones, and 9 of 10 were too high. That misses our mark for the values."}, {"for": ["VC (V site)"], "about": "The other methods are single points. In compounds, activation energies were on average 51% off the measured ones, and 9 of 10 were too high. That misses our mark for the values."}], "members": [{"member": "TiC (Ti site)", "note": "A host atom's hop limits the path, and atoms can take wrong sites well under its top. Cycles with two host atoms on wrong sites weren't tried, so the barrier is an upper bound. Its own record lists a doubt.", "r²SCAN": 5.67, "PBEsol": 6.13, "RPBE": 5.6, "optB86b-vdW": 5.6}, {"member": "Ti₂AlC (Al site)", "note": "Its own record lists a doubt.", "r²SCAN": 1.01, "PBEsol": 0.98, "RPBE": 0.94, "optB86b-vdW": 0.95}, {"member": "VC (V site)"}, {"member": "V₂AlC (Al site)", "note": "A host atom's hop limits the path, and atoms can take wrong sites well under its top. Cycles with two host atoms on wrong sites weren't tried, so the barrier is an upper bound. Its own record lists a doubt.", "r²SCAN": 0.91, "PBEsol": 0.88, "RPBE": 0.83, "optB86b-vdW": 0.85}, {"member": "ZrC (Zr site)", "note": "Its own record lists a doubt.", "r²SCAN": 4.44, "PBEsol": 4.79, "RPBE": 4.48, "optB86b-vdW": 4.39}, {"member": "NbC (Nb site)", "note": "Its own record lists a doubt.", "r²SCAN": 5.12, "PBEsol": 5.48, "RPBE": 4.99, "optB86b-vdW": 5.3}, {"member": "Mo₂C (Mo site)", "r²SCAN": 2.57, "PBEsol": 2.71, "RPBE": 2.55, "optB86b-vdW": 2.58}, {"member": "HfC (Hf site)", "note": "Its own record lists a doubt.", "r²SCAN": 5.02, "RPBE": 4.77, "optB86b-vdW": 4.96}, {"member": "TaC (Ta site)", "note": "Its own record lists a doubt.", "r²SCAN": 5.67, "PBEsol": 5.98, "RPBE": 5.53, "optB86b-vdW": 5.79}, {"member": "Ta₂AlC (Al site)", "note": "Its own record lists a doubt.", "r²SCAN": 1.13, "PBEsol": 1.0, "RPBE": 0.99, "optB86b-vdW": 1.01}, {"member": "Ta₂C (Ta site)", "r²SCAN": 3.22, "PBEsol": 3.07, "RPBE": 3.03, "optB86b-vdW": 2.96}, {"member": "WC (W site)", "note": "Its own record lists a doubt.", "r²SCAN": 3.1, "PBEsol": 3.29, "RPBE": 3.05, "optB86b-vdW": 3.2}, {"member": "W₂C (W site)", "r²SCAN": 3.11, "PBEsol": 3.21, "RPBE": 3.07, "optB86b-vdW": 3.04}]}, {"quantity": "the binding energy of the lowest pair of the guest and a vacancy, positive where they attract, in eV", "methods_and_checks": [{"for": ["TiC (Ti site)", "Ti₂AlC (Al site)", "V₂AlC (Al site)", "ZrC (Zr site)", "NbC (Nb site)", "Mo₂C (Mo site)", "HfC (Hf site)", "TaC (Ta site)", "Ta₂AlC (Al site)", "Ta₂C (Ta site)", "WC (W site)", "W₂C (W site)"], "about": "Calculated in the DFT code at 0 K, at r²SCAN's structures, which began from a learned potential's search. The other methods are single points. In compounds, activation energies were on average 51% off the measured ones, and 9 of 10 were too high. That misses our mark for the values."}, {"for": ["VC (V site)"], "about": "The other methods are single points. In compounds, activation energies were on average 51% off the measured ones, and 9 of 10 were too high. That misses our mark for the values."}], "members": [{"member": "TiC (Ti site)", "note": "A host atom's hop limits the path, and atoms can take wrong sites well under its top. Cycles with two host atoms on wrong sites weren't tried, so the barrier is an upper bound. Its own record lists a doubt.", "r²SCAN": 0.45, "PBEsol": 0.43, "RPBE": 0.39, "optB86b-vdW": 0.41}, {"member": "Ti₂AlC (Al site)", "note": "Its own record lists a doubt.", "r²SCAN": 0.0, "PBEsol": 0.01, "RPBE": 0.01, "optB86b-vdW": 0.0}, {"member": "VC (V site)"}, {"member": "V₂AlC (Al site)", "note": "A host atom's hop limits the path, and atoms can take wrong sites well under its top. Cycles with two host atoms on wrong sites weren't tried, so the barrier is an upper bound. Its own record lists a doubt.", "r²SCAN": 0.0, "PBEsol": 0.0, "RPBE": 0.0, "optB86b-vdW": 0.0}, {"member": "ZrC (Zr site)", "note": "Its own record lists a doubt.", "r²SCAN": 0.61}, {"member": "NbC (Nb site)", "note": "Its own record lists a doubt.", "r²SCAN": -0.06, "PBEsol": -0.07, "RPBE": -0.07, "optB86b-vdW": -0.07}, {"member": "Mo₂C (Mo site)", "r²SCAN": 0.14, "PBEsol": 0.17, "RPBE": 0.15, "optB86b-vdW": 0.15}, {"member": "HfC (Hf site)", "note": "Its own record lists a doubt.", "r²SCAN": 0.57, "PBEsol": 0.58, "RPBE": 0.54, "optB86b-vdW": 0.57}, {"member": "TaC (Ta site)", "note": "Its own record lists a doubt.", "r²SCAN": -0.1, "PBEsol": -0.1, "RPBE": -0.1, "optB86b-vdW": -0.1}, {"member": "Ta₂AlC (Al site)", "note": "Its own record lists a doubt.", "r²SCAN": 0.12, "PBEsol": -0.02, "RPBE": 0.06, "optB86b-vdW": 0.06}, {"member": "Ta₂C (Ta site)", "r²SCAN": 0.42, "PBEsol": 0.58, "RPBE": 0.5}, {"member": "WC (W site)", "note": "Its own record lists a doubt.", "r²SCAN": 0.75, "PBEsol": 0.67, "RPBE": 0.69, "optB86b-vdW": 0.65}, {"member": "W₂C (W site)", "r²SCAN": 0.09, "PBEsol": 0.06, "RPBE": 0.07, "optB86b-vdW": 0.06}]}]}